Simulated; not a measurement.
{"formula": "Cu2CdSnSe4", "space_group": "I-42m", "property": "shifts of the vibrations at Γ with pressure", "method": {"name": "harmonic modes at Γ, from force constants by perturbation theory in r²SCAN, in cells with 2% less and more volume, with the shape and atoms relaxed", "program": "The DFT code, with our own scripts for the modes and their slopes", "known_error": "In our only test on a metal, Sb, the slope was nearly twice the measured one, while in 14 insulators without moments, half of 62 measured slopes, all under 10 cm⁻¹ per GPa, were met within 0.4."}, "notes": ["A Grüneisen parameter is −d ln ν/d ln V, and a slope is that times the frequency over the bulk modulus, both at zero pressure and 0 K.", "Under 50 cm⁻¹ neither a Grüneisen parameter nor a slope counts as a value, since a small error in the forces can change them much.", "In our tests, two codes' Grüneisen parameters differed by up to 0.15 for lines above 170 cm⁻¹, and mostly by up to 0.4 for those from 90 to 150, and none under 90 was compared. For a line near 90 cm⁻¹ that pressure softens fast, they were −5.9 and −4.4.", "The k-points can move a metal's low modes far: in our tests a denser mesh raised one by half in one metal, and made a large imaginary one real in another.", "The values leave out spin–orbit coupling.", "The remaining notes are on the crystal's structure and ground state.", "r²SCAN puts Cu's and Ag's filled d levels too high, so such a compound's gap is typically 0.6 to 1.1 eV too narrow, and can close."], "caution": "Some of these results are doubtful; see the notes after them.", "structure": {"cell": {"a": 5.853, "c": 11.467}, "sites": [["Cu", "4d", 0, 0.5, 0.25], ["Cd", "2a", 0, 0, 0], ["Sn", "2b", 0, 0, 0.5], ["Se", "8i", 0.2441, 0.2441, 0.3595]], "relaxed_in": "r²SCAN", "starting_structure": "a measured one from the Crystallography Open Database"}, "values": {"highest_mode_slope_cm-1_per_GPa": 5.4, "highest_mode_gruneisen_parameter": 1.43, "least_gruneisen_parameter_of_modes_from_50_cm-1": -0.4, "modes": [{"frequency_cm-1": 48, "symmetry": "E", "allowed_in": "Raman and infrared", "gruneisen_parameter": null, "slope_cm-1_per_GPa": null, "kinetic_energy_and_motion": "Se 34%, Cu 31%, Cd 31%"}, {"frequency_cm-1": 61, "symmetry": "B1", "allowed_in": "Raman", "gruneisen_parameter": -0.4, "slope_cm-1_per_GPa": -0.4, "kinetic_energy_and_motion": "Cu 78%, Se 22%"}, {"frequency_cm-1": 65, "symmetry": "B2", "allowed_in": "Raman and infrared", "gruneisen_parameter": -0.2, "slope_cm-1_per_GPa": -0.2, "kinetic_energy_and_motion": "Cd 48%, Sn 27%, Se 24%"}, {"frequency_cm-1": 78, "symmetry": "E", "allowed_in": "Raman and infrared", "gruneisen_parameter": -0.4, "slope_cm-1_per_GPa": -0.6, "kinetic_energy_and_motion": "Se 32%, Sn 30%, Cu 28%"}, {"frequency_cm-1": 133, "symmetry": "B2", "allowed_in": "Raman and infrared", "gruneisen_parameter": 2.1, "slope_cm-1_per_GPa": 4.7, "kinetic_energy_and_motion": "Cu 80%; stretches Cu–Se"}, {"frequency_cm-1": 137, "symmetry": "E", "allowed_in": "Raman and infrared", "gruneisen_parameter": 2.1, "slope_cm-1_per_GPa": 4.8, "kinetic_energy_and_motion": "Cu 61%, Cd 25%; stretches Cu–Se"}, {"frequency_cm-1": 167, "symmetry": "A2", "allowed_in": "neither Raman nor infrared", "gruneisen_parameter": 1.9, "slope_cm-1_per_GPa": 5.3, "kinetic_energy_and_motion": "Se 100%; stretches Cu–Se"}, {"frequency_cm-1": 170, "symmetry": "E", "allowed_in": "Raman and infrared", "gruneisen_parameter": 2.51, "slope_cm-1_per_GPa": 7.0, "kinetic_energy_and_motion": "Se 56%, Cu 32%; stretches Cu–Se"}, {"frequency_cm-1": 170, "symmetry": "A1", "allowed_in": "Raman", "gruneisen_parameter": 1.33, "slope_cm-1_per_GPa": 3.7, "kinetic_energy_and_motion": "Se 100%"}, {"frequency_cm-1": 181, "symmetry": "E", "allowed_in": "Raman and infrared", "gruneisen_parameter": 2.67, "slope_cm-1_per_GPa": 8.0, "kinetic_energy_and_motion": "Se 64%, Cu 28%; stretches Cu–Se"}, {"frequency_cm-1": 182, "symmetry": "A1", "allowed_in": "Raman", "gruneisen_parameter": 1.47, "slope_cm-1_per_GPa": 4.4, "kinetic_energy_and_motion": "Se 100%; stretches Sn–Se"}, {"frequency_cm-1": 186, "symmetry": "B1", "allowed_in": "Raman", "gruneisen_parameter": 2.36, "slope_cm-1_per_GPa": 7.3, "kinetic_energy_and_motion": "Se 78%, Cu 22%; stretches Cu–Se"}, {"frequency_cm-1": 187, "symmetry": "B2", "allowed_in": "Raman and infrared", "gruneisen_parameter": 1.55, "slope_cm-1_per_GPa": 4.8, "kinetic_energy_and_motion": "Se 61%, Cd 31%"}, {"frequency_cm-1": 215, "symmetry": "E", "allowed_in": "Raman and infrared", "gruneisen_parameter": 1.46, "slope_cm-1_per_GPa": 5.2, "kinetic_energy_and_motion": "Se 62%, Sn 38%; stretches Sn–Se"}, {"frequency_cm-1": 229, "symmetry": "B2", "allowed_in": "Raman and infrared", "gruneisen_parameter": 1.43, "slope_cm-1_per_GPa": 5.4, "kinetic_energy_and_motion": "Se 58%, Sn 42%; stretches Sn–Se"}], "bulk_modulus_GPa": 61, "percent_change_of_axes_for_1_percent_of_volume": {"a": 0.32, "c": 0.35}}, "ground_state": {"method": "r²SCAN", "program": "dft", "energy_above_hull_meV_per_atom": 7, "magnetic_order": "none"}, "notes_on_the_results": {"notes": ["If it's really a metal, free electrons largely hide the infrared lines.", "A separate calculation of its harmonic spectrum, by frozen waves, found no imaginary mode at its own wavevectors."]}, "run_times": {"this_property": ["r²SCAN relaxation in a fixed cell, 5 runs (8 atoms, 432 k-points): from 10 s (1 step) to 20 s (3 steps) on 16 vCPUs, summing to 76 s.", "r²SCAN DFPT Γ-point phonons with their ground state, 3 runs (8 atoms, 432 k-points): 14 to 16 min each on 16 vCPUs (AMD EPYC), summing to 44 min.", "Together these used 12 vCPU-hours."]}}